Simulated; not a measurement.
{"formula": "V3Cr3Sn2", "space_group": "R32", "property": "magnetic ground state among collinear orders", "method": {"name": "r²SCAN", "program": "dft", "known_error": "On metals of V to Ni other than oxides and halides in our tests, it told rightly whether a magnet has a net moment or is an antiferromagnet in 82 of 96, made strong magnets' net moments 14% too large on average, and gave moments to 13 of 22 that have no magnetic order. Its competing phases and elements may have used any of our builds. Put on one zero, their energies agreed within 0.13 meV per atom in nine of ten, but about one magnetic run in fifty ended in another state."}, "notes": ["The moments are spins alone, and a site's is that within a sphere whose radius is about 0.4 of its atom's shortest bond.", "The values with spin–orbit coupling rest on a further run, with no atom moved and the spins started along c. All the others leave it out.", "Moments that are too large can reverse the polarisation's sign, as they do in iron.", "r²SCAN puts the magnetic metals Cr, Fe and Co too low in energy beside many of their compounds, so one that has been made can seem unstable, most of all where that element is among its competing phases. r²SCAN puts grey tin, the reference for Sn, about 0.1 eV per atom too far below white tin, the metal (against the real difference in Mehl et al., arXiv:2010.07168). So a metal's formation energy can be about 0.1 eV too high for each Sn atom, as our fit to measured intermetallics also finds, with a wide scatter. That changes its energy above the hull only where elemental Sn is a competing phase.", "In our tests r²SCAN made most magnetic metals' net moments too large, a few by over half. A weak moment can be several times too large, and even a large one may not be real.", "r²SCAN's large moments on V or Cr made several metals' volumes over 5% too large in our tests."], "caution": "Some of these results are doubtful; see the notes after them.", "values": {"magnetic_order": "ferrimagnetic", "kind_of_order_is_decided_in_this_method": true, "net_moment_μB_per_formula_unit": 0.45, "magnetisation_T": 0.04, "site_moments_μB": {"V": [2.02, -2.1], "Cr": [2.99, -3.07]}, "spin_polarisation_at_fermi_level_percent": -23, "with_spin_orbit": {"sizes_of_spin_moments_μB": {"V": 2.07, "Cr": 3.02}, "net_spin_moment_μB_per_formula_unit": 0.42}, "without_it_on_the_same_k_points": {"sizes_of_spin_moments_μB": {"V": 2.08, "Cr": 3.02}, "net_spin_moment_μB_per_formula_unit": 0.42}, "list_of_orders": [{"order": "the ground state's order (spins opposed in all of the Cr–V pairs at 2.54 Å and 2/3 of the Cr–Cr pairs at 3.07 Å)", "energy_meV_per_magnetic_atom": -21}, {"order": "Cr opposed to V (spins opposed in all of the Cr–V pairs at 2.54 Å and none of the Cr–Cr pairs at 3.07 Å)", "energy_meV_per_magnetic_atom": 0}, {"order": "spins opposed in half of the Cr–V pairs at 2.54 Å and 2/3 of the Cr–Cr pairs at 3.07 Å (1.5 μB on V)", "energy_meV_per_magnetic_atom": 209}]}, "structure": {"cell": {"a": 7.178, "c": 8.773}, "sites": [["V", "9d", 0.7526, 0, 0], ["Cr", "9e", 0.2468, 0, 0.5], ["Sn", "6c", 0, 0, 0.2496]], "relaxed_in": "r²SCAN", "starting_structure": "a guess, made by putting other elements into a structure that a learned potential had relaxed, and scaling its cell"}, "ground_state": {"method": "r²SCAN", "program": "dft", "energy_above_hull_meV_per_atom": 98}, "notes_on_the_results": {"notes": ["By their coarse meshes of k-points, the list's energies can be several meV off.", "The polarisation is averaged over about 0.1 eV, and is negative since it favours the minority spin.", "Spins are opposed in all of the Cr–V pairs at 2.54 Å and in 2/3 of the Cr–Cr pairs at 3.07 Å.", "This is the lowest state found from 25 collinear starts. The list's distances and energies, per V or Cr atom, are from rougher runs with fewer k-points, on one structure close to the final one. With the two compared states relaxed and with the full k-points, this state lies 6.3 meV per V or Cr atom below the state that parallel spins led to. Some spins of a parallel start turned over by themselves, so there is no relaxed parallel state to compare with. The list leaves out further states, from +227 up.", "By our own fit to the orders' energies, the couplings compete. So a non-collinear order, which this search leaves out, is likely to be lower.", "In its magnetic order, a distortion strains the crystal by up to 0.8% and shifts atoms by up to 0.07 Å, which is averaged out in the structure that is given."]}}